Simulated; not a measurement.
{"formula": "CaEuH2Cl2", "space_group": "P4mm", "property": "magnetocrystalline anisotropy and orbital moments", "method": {"name": "r²SCAN with spin–orbit coupling, in the projected form, by second variation, and then self-consistently", "program": "dft", "known_error": "On insulators of Gd and Eu in our tests, the results that passed our checks missed the measured anisotropy by up to 0.4 meV for each such atom. r²SCAN has no unique form for spins that can tilt. On 60 random magnets with small cells, in the DFT code but with older PAW data and coarser k-meshes, the spin–orbit part in its multicollinear form, which we trust less, differed from the projected form's by a median of 21%, and had the other sign for 6."}, "notes": ["These values belong to the calculated collinear order, which may well not be the real one, and another order would have others.", "The anisotropy field is 2K/M, the magnetic hardness is √(K/μ₀M²), and the bound on the energy product is for a coercivity as large as that field.", "A half-filled f shell has next to no orbital moment, so its own anisotropy is small. In our tests on gadolinium and on compounds of it and of europium, the results that passed our checks missed the measured anisotropy by up to 0.4 meV for each such atom in insulators, in r²SCAN, and by up to 1.8 in metals, in PBEsol. Semilocal functionals put europium's filled f levels too high, so where they come near the Fermi level the miss can be larger. In our tests on its compounds they mostly came so near that no result passed them.", "The anisotropy is for 0 K, and includes the dipolar energy. We haven't tested the orbital moments against measurements.", "The remaining notes are on the crystal's structure and ground state.", "r²SCAN can make the volume of a compound of divalent Eu 5% too small.", "r²SCAN puts europium's filled 4f states too high, so the real gap may be much wider than r²SCAN's.", "r²SCAN can choose the wrong magnetic order, or give one to a crystal that really has none."], "caution": "The crystal's structure or ground state is in some doubt; see the notes after the results.", "values": {"anisotropy_constant_MJ_per_m3": 0.88, "anisotropy_energy_meV_per_magnetic_atom": 0.58, "easy_axis": "c", "direction_is_clear_of_the_known_error": true, "anisotropy_field_T": 2.9, "magnetic_hardness_parameter": 1.36, "bound_on_the_energy_product_kJ_per_m3": 119, "spin_magnetisation_T": 0.77, "orbital_moments_μB": {"spins along c": {"Eu": -0.036}, "spins along a": {"Eu": -0.024}}}, "structure": {"cell": {"a": 3.923, "c": 6.865}, "sites": [["Ca", "1a", 0, 0, 0], ["Eu", "1b", 0.5, 0.5, 0.3952], ["H", "2c", 0.5, 0, 0.1913], ["Cl", "1a", 0, 0, 0.5531], ["Cl", "1b", 0.5, 0.5, 0.8513]], "relaxed_in": "r²SCAN", "starting_structure": "a calculated one from the Open Quantum Materials Database"}, "ground_state": {"method": "r²SCAN", "program": "dft", "energy_above_hull_meV_per_atom": 5, "magnetic_order": "ferromagnetic", "kind_of_order_is_decided_in_this_method": false}, "notes_on_the_results": {"notes": ["Spin–orbit coupling is added to the collinear state by second variation, and then self-consistently. In r²SCAN the spin moments within atomic spheres are Eu 6.70 μB. Without spin–orbit coupling, and on a rough k-mesh, the gap is about 0.7 eV. With the coupling, the narrowest in the self-consistent runs is 0.46 eV.", "The easy axis is c. Spins at right angles to it, along a, cost 0.58 meV per magnetic atom more, so K = 0.88 MJ/m³.", "In meV per magnetic atom, the energy along a less that along c is made of +0.69 from spin–orbit coupling in second variation, +0.03 from making it self-consistent and −0.14 from the dipolar fields between the atoms (without a sample's shape). Half the change in each element's spin–orbit energy is Ca +0.00, Eu +0.72, H +0.00, Cl −0.01. That splits what two elements cause together equally between them, and would add up to the first part if second order were exact.", "Orbital moments are means over a site's atoms, projected on orthogonalised (Löwdin) atomic orbitals, in second variation, and positive where parallel to the atom's spin.", "The dipolar part is summed over the spin density of the run without spin–orbit coupling. It leaves out each atom's field on itself, taking an atom to be all the points that lie nearest to it.", "In its projected form, r²SCAN sees the spin density only along the direction that is being tested, so a tilt of the spins away from that direction has no exchange field.", "The finest k-mesh has 1,024 points, with a smearing of 0.05 eV. The directions are compared by their free energies at that smearing. The PAW data and the cutoff, of 561 eV, are the defaults of the DFT code.", "The remaining notes are on the crystal's structure and ground state.", "The magnetic order is undecided, since the lowest states are too close to rank with confidence.", "The gap depends on the order: in r²SCAN and on the same k-points, another state, with opposed spins and no net moment, has a gap that is 0.07 eV wider."]}, "run_times": {"this_property": ["r²SCAN single point (6 atoms, 128 k-points, spin-polarised): 7 s on 8 vCPUs (Intel Xeon).", "NumPy and SciPy, dipolar sum over the spin density: 2 s on 8 vCPUs (Intel Xeon).", "r²SCAN single point with force-theorem magnetic anisotropy, continued from the converged state, 2 runs (6 atoms, 128 k-points, spin-polarised): 12 s and 38 s (1,024-point k-mesh for the non-self-consistent bands) on 8 vCPUs (Intel Xeon).", "r²SCAN+SOC single point, 2 runs (6 atoms, 1,024 k-points, non-collinear): 28 to 73 s each on 8 vCPUs (Intel Xeon).", "Together these used 21 vCPU-minutes."]}}